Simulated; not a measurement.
{"formula": "YbRu2", "space_group": "P6_3/mmc", "property": "relaxed structure and formation energy", "method": {"name": "r²SCAN", "program": "our DFT code", "known_error": "On alloys and other crystals with few anions or none in our tests, it missed measured formation enthalpies by 0.05 eV per atom and volumes by 1.5% on average."}, "notes": ["One compound that might be among its lowest competing phases, Yb₇Ru₃ (structure by analogy, space group Pnma, with 40 atoms in its primitive cell), went uncalculated, so the energy above the hull may be too low.", "A learned potential took the relaxation's first steps, and DFT finished it. No distortion of lower symmetry was looked for, except any that an order of spins or orbitals brings, so the crystal may be unstable against one.", "The values with spin–orbit coupling rest on a further run, with no atom moved and the spins started along c. All the others leave it out. In our tests on six compounds, our DFT code and VASP differed by 0.01 eV per atom on average in the coupling's effect on the formation energy.", "The hull is built from a list of measured and predicted phases of these elements, in the same method. Most of those were relaxed by a learned potential and then loosely by DFT, which in a few left the potential's cell as it was.", "In our tests the cohesive energies of 22 transition metals missed by 0.4 eV per atom on average, and a compound carries its elements' errors in proportion.", "The states at the Fermi level are averaged over about 0.1 eV.", "A label such as Ru1 counts that element's sites, in the structure's order.", "The formation energy is relative to fcc Yb and hcp Ru.", "r²SCAN binds trivalent Yb too weakly, by about 0.6 eV for each Yb atom beyond its usual error, and divalent YbCl₂ by 0.4, in our tests against measurement. It also puts Yb's filled 4f levels too high, which narrows the gap of a compound of divalent Yb or closes it."], "caution": "Some of these results are doubtful; see the notes after them.", "values": {"formation_energy_eV_per_atom": -0.193, "energy_above_hull_meV_per_atom": 0, "cohesive_energy_eV_per_atom": 5.07, "band_gap_eV": 0.0, "states_at_fermi_level_per_eV_per_atom": 1.71, "unenhanced_sommerfeld_coefficient_mJ_per_K2_per_mol_of_atoms": 4.04, "density_g_per_cm3": 12.04, "volume_Å3_per_atom": 17.24, "magnetic_order": "ferromagnetic", "kind_of_order_is_decided_in_this_method": false, "net_moment_μB_per_formula_unit": 1.08, "formation_energy_with_spin_orbit_eV_per_atom": -0.234, "band_gap_with_spin_orbit_eV": 0.0, "states_at_fermi_level_with_spin_orbit_per_eV_per_atom": 2.35, "dimensions_of_bonding": 3, "is_polar": false, "nearest_neighbours_Å": {"Ru–Ru": 2.53, "Yb–Ru": 3.07}, "neighbours": {"Yb": "12 Ru (9 at 3.07 and 3 at 3.14 Å) and 4 Yb at 3.23 Å", "Ru1": "6 Ru at 2.69 Å and 6 Yb at 3.07 Å [icosahedron]", "Ru2": "6 Ru (2 at 2.53, 2 at 2.68 and 2 at 2.69 Å) and 6 Yb (4 at 3.07 and 2 at 3.14 Å) [icosahedron]"}, "lowest_mixture_of_other_formulas": [{"formula": "Ru", "share_of_atoms": 0.556}, {"formula": "Yb3Ru", "space_group": "Pnma", "share_of_atoms": 0.444, "formation_energy_eV_per_atom": -0.166, "structure_is_by_analogy": true}], "energy_above_that_mixture_meV_per_atom": -120}, "structure": {"cell": {"a": 5.215, "c": 8.784}, "sites": [["Yb", "4f", "1/3", "2/3", 0.0661], ["Ru", "2a", 0, 0, 0], ["Ru", "6h", 0.8287, 0.6574, 0.25]], "relaxed_in": "r²SCAN", "before_relaxation": {"source": "a calculated one from the Materials Project", "space_group": "P6_3/mmc", "cell": {"a": 5.218, "c": 8.873}, "sites": [["Yb", "4f", "1/3", "2/3", 0.0645], ["Ru", "2a", 0, 0, 0], ["Ru", "6h", 0.8282, 0.6564, 0.25]]}}, "notes_on_the_results": {"notes": ["Learned potentials relaxed some other structures of this formula and put them higher, and DFT didn't calculate them, so one may still be lower. The nearest is in space group Fd-3m, and is estimated to lie about 55 meV per atom higher.", "The relaxed crystal is itself among the listed phases, one from the Materials Project, and the Materials Project or the COD lists a sample in its space group.", "The magnetic order is undecided, since the lowest states are too close to rank with confidence. DFT often gives a metal weak moments that the real one lacks, so this one's may not be real.", "Spin–orbit coupling's change in the states at the Fermi level is so large that it may come from a sharp peak in the density of states, and is then unreliable."]}, "run_times": {"relaxation_and_ground_state": ["Our DFT code, r²SCAN single point, 7 runs (12 atoms): from 16 s (320 k-points, light settings) to 3.8 min (320 k-points, spin-polarised, light settings) on 4 vCPUs (AMD EPYC), summing to 11 min.", "Our DFT code, r²SCAN single point, 38 runs (spin-polarised): from 44 s to 28 min (both of those: 12 atoms, 320 k-points, light settings) on 16 vCPUs (AMD EPYC), summing to 4.4 h.", "Our DFT code, r²SCAN single point, 2 runs (12 atoms, 320 k-points, spin-polarised, light settings): 15 to 16 min each on 32 vCPUs (AMD EPYC).", "Our DFT code, r²SCAN relaxation, 6 runs (12 atoms, 245 k-points, spin-polarised): from 73 s (2 steps) to 26 min (6 steps) on 16 vCPUs (AMD EPYC), summing to 67 min.", "Our DFT code, r²SCAN single point, with its SCF unconverged, 2 runs (12 atoms, 320 k-points, spin-polarised, light settings): 6.5 to 7.2 min each on 4 vCPUs (AMD EPYC).", "Our DFT code, r²SCAN single point, with its SCF unconverged, 2 runs (12 atoms, 320 k-points, spin-polarised, light settings): 9.0 to 9.5 min each on 16 vCPUs (AMD EPYC).", "Our DFT code, r²SCAN relaxation, with its SCF unconverged, 3 runs (12 atoms, 245 k-points, spin-polarised): 1.7 to 4.5 min each on 16 vCPUs (AMD EPYC), summing to 10 min.", "Our DFT code, r²SCAN single point with band energies (12 atoms, 600 k-points, bands at 125 k-points, spin-polarised): 1.9 min on 16 vCPUs (AMD EPYC).", "Our DFT code, r²SCAN single point with density of states (12 atoms, 144 k-points, 1,152-point k-mesh for the density of states, spin-polarised): 2.9 min on 16 vCPUs (AMD EPYC).", "Our DFT code, r²SCAN+SOC single point with density of states (12 atoms, 144 k-points, 1,152-point k-mesh for the density of states): 7.7 min on 16 vCPUs (AMD EPYC).", "Together these used 117 vCPU-hours."]}}